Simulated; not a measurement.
{"formula": "Ba2SrIn2Sb4", "space_group": "C2/m", "property": "plasma frequency and Fermi velocity", "method": {"name": "r²SCAN+rVV10", "program": "The DFT code and BoltzTraP2 26.3.1", "known_error": "In our tests on 28 metals, its plasma frequencies missed the measured ones by 13% in the median and were mostly too high, most of all in the magnets Fe and FeSn, at 1.7 and 2.6 times the measured."}, "notes": ["BoltzTraP2 interpolated the bands from 468 irreducible k-points. The sums over the Fermi surface are at 300 K, without spin–orbit coupling. The plasma frequency is Drude's, unscreened. All electrons are taken to have one mean free path λ, which isn't calculated. Correlations that make electrons heavier are left out."], "caution": "Some of these results are doubtful; see the notes after them.", "structure": {"cell": {"a": 17.344, "b": 4.67, "c": 8.231, "beta": 108.44}, "sites": [["Ba", "4i", 0.1276, 0, 0.5574], ["Sr", "2a", 0, 0, 0], ["In", "4i", 0.3338, 0, 0.0125], ["Sb", "4i", 0.2131, 0, 0.2086], ["Sb", "4i", 0.4825, 0, 0.2788]], "relaxed_in": "r²SCAN+rVV10", "starting_structure": "a calculated one from the Alexandria database"}, "values": {"plasma_frequency_eV": 0.96, "rms_fermi_velocity_1e5_m_per_s": 3.72, "resistivity_times_mean_free_path_1e-16_ohm_m2": 209, "lowest_plasma_frequency_eV": 0.63, "highest_plasma_frequency_eV": 1.17, "resistivity_times_mean_free_path_along_best_axis_1e-16_ohm_m2": 159, "resistivity_times_mean_free_path_along_worst_axis_1e-16_ohm_m2": 383}, "ground_state": {"method": "r²SCAN+rVV10", "program": "dft", "energy_above_hull_meV_per_atom": 10, "magnetic_order": "none"}, "notes_on_the_results": {"notes": ["The plasma frequency is 1.17 eV along b, 1.01 at 4° from the normal to the ab plane and 0.63 at 4° from a, with a root mean square of 0.96. On their own k-mesh, these sums have 0.090 states per eV and atom at the Fermi level.", "The resistivity times λ is 159 × 10⁻¹⁶ Ω m² along b, 185 at 3° from the normal to the ab plane and 383 at 3° from a, with a harmonic mean of 209.", "In this method it has few carriers, whose number rests on a slight overlap of the bands, so these figures are only rough."]}, "run_times": {"this_property": ["r²SCAN+rVV10 single point with band energies, 5 runs (9 atoms, 160 k-points): from 12 s to 31 s (both of those: bands at 320 k-points) on 16 vCPUs (AMD EPYC), summing to 98 s.", "BoltzTraP2, band interpolation and Boltzmann transport, 3 runs (9 atoms, 3 bands): from 2 s (72 irreducible k-points) to 3 s (468 irreducible k-points) on 4 vCPUs (AMD EPYC), summing to 7 s.", "Together these used 27 vCPU-minutes."]}}